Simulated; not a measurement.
{"film": "amorphous In–Ga–Zn oxide (In:Ga:Zn = 3:2:1)", "defect": "one added H", "method": "Plane-wave PAW DFT in VASP 6.6.1, with the potentials In_d, Ga_d_GW, Zn, O and H, at 450 eV, in a periodic amorphous cell of about 72 metal atoms, made self-consistent at the one k-point (¼, ¼, ¼). Each run begins with a rough one in PBEsol, which in a charged cell gives a BRMIX warning, as it starts from neutral atoms. Every run is a single point at a structure that r²SCAN relaxed in our DFT code, in a cell that a learned potential had quenched. A defect's structure is a minimum from a search about one site. It needn't be the lowest there, nor its charge the stable one. The cell has one defect for about 100 O, and a uniform background cancels any charge. Its O are matched to the perfect film's by the least movement, which also names any vacant site, and a distance from the defect is from the nearest of that site and its H. r²SCAN and LAK are meta-GGAs, and HSE06 is a screened hybrid. A quadrupole coupling, as NMR sees it, is C_Q = eQV_zz/h, where V_zz is the largest principal value in size of the electric field gradient at the nucleus, with the atoms at rest and no spin. η is that tensor's asymmetry, from 0 to 1, and near 1 the sign of C_Q means little. Q is 2.85783 for ²H, −25.58 for ¹⁷O, 772 for ¹¹⁵In, 107 for ⁷¹Ga and 122 for ⁶⁷Zn, in mb (Pyykkö, Mol. Phys. 116, 1328, 2018), the last good to 8%. The cores are frozen, so their polarisation is left out. The atoms described are any H, any hydroxyl's O, the nearest metal to any H on metal and, where electrons are trapped, the nearby metal or pair of metals whose spheres gain most s electrons in r²SCAN. Beside an H, those must also match the metals that hold the electrons in our DFT code. If that leaves no O or no metal, the most changed one is added, which is that within 4 Å whose 1s level the defect moves most, up or down. In, Ga and Zn count as bonded to O within 2.65, 2.35 and 2.5 Å, and to H within 2.45, 2.2 and 2.25, and H to O within 1.3.", "film's_making": "The film is modelled by 8 cubic, periodic and stoichiometric cells of 174 atoms, with no surface and no hydrogen of their own. A learned potential cooled each from a melt, at 10 K/ps from 1,900 to 700 K, at no pressure. r²SCAN relaxed the cells to zero pressure, though a cube keeps a shear stress of about 1 GPa, and aged them: it put a vacancy (neutral, and +2) or a proton at each O, or a hydride beside each metal atom, relaxed, undid that and relaxed again, and kept any form that was over 0.04 eV lower with no O–O or metal–metal bond. A wider search can still find lower ones. A sputtered or ALD film isn't made so, and its structure may differ.", "known_errors": "Against PySCF's r²SCAN with all electrons in 11 small molecules, the gradients at In, Ga and Zn were on average 10 to 12% too small with the usual potentials, and 2 to 4% with semicore ones, which free the next s and p shells. With either they were about 4% too small at O, and 3% too large at H. In four cells of amorphous InGaZnO₄, semicore potentials raised In's by 10%, Ga's by 9% and Zn's by 4%. No value here is corrected for that. In five defects' cells with the usual potentials, a cutoff of 600 eV or four k-points moved an element's in r²SCAN by under 1% on average. No larger cell was tried, and no second code has repeated a film.", "lab_check": "Against seven measured couplings of Zn, Ga and O in crystalline oxides and hydroxides, r²SCAN's median miss was 20%, which misses our bar of 15%, LAK's 20% and HSE06's 18%. r²SCAN's were 20 to 26% too small at three Ga, 43% at the one Zn, and up to 17% too large at three O. With semicore potentials, which we tried afterwards, its median miss was 18%. We found none at In or H, or in a film.", "series": "Quadrupole couplings: added H atoms in amorphous In–Ga–Zn oxide (In:Ga:Zn = 3:2:1)", "cell": {"name": "cell 6, site 108", "atoms_with_no_defect": "In36 Ga24 Zn12 O102", "side_Å": 13.09, "film's_density_g/cm³": 6.15}, "charge": "−1", "hydrogen_is": "H on metal", "atoms_within_4_Å_of_the_defect_or_described_below,_by_their_numbers_in_this_cell,_xyz_in_Å": "H 174: 0.00 0.00 0.00; Zn 61: 1.47 -0.84 0.51; In 0: -1.36 -0.43 -1.17; O 153: -0.67 -0.82 2.29; O 114: 2.44 0.58 -0.41; O 138: 0.29 0.86 -2.42; In 17: 1.24 2.18 -1.01; O 169: -2.57 0.91 0.05; O 152: -1.35 -2.42 -0.32; O 149: 1.55 -2.03 -1.43; O 108: 1.26 2.68 1.12; O 171: 2.05 -0.16 2.47; O 165: 1.37 -2.70 1.19; Zn 63: 1.51 -0.64 -2.84; Zn 68: -1.57 -2.43 1.63; Ga 49: -2.05 2.76 0.03; Ga 58: 1.56 1.65 2.65; O 123: -0.58 3.31 -0.94; Ga 51: 0.30 -3.38 -1.00; O 170: -1.45 -1.29 -3.04; In 24: -1.67 0.58 3.42; In 9: 0.80 -1.87 3.35", "about_this_form": ["This form came from a search for H on metal, which usually isn't the lowest at this charge: in r²SCAN a hydroxyl beside a metal–metal bond is often lower."], "nuclei": [{"nucleus": "²H of atom 174", "is": "an H on metal", "neighbours_(and_how_many_O_each_metal_has)": "Zn at 1.77 Å (4 O), In at 1.85 Å (5 O); nearest O at 2.52 and 2.54 Å", "C_Q_MHz": {"r²SCAN": 0.057, "LAK": 0.059, "HSE06": 0.059}, "η": {"r²SCAN": 0.33, "LAK": 0.32, "HSE06": 0.35}}, {"nucleus": "¹⁷O of atom 138", "is": "the most changed O within 4 Å", "neighbours_(and_how_many_O_each_metal_has)": "Zn at 1.98 Å (4 O), In at 2.09 Å (5 O), In at 2.15 Å (5 O), In at 2.43 Å (5 O)", "from_the_defect_Å": 2.58, "in_the_perfect_film": "Zn at 2.04 Å (4 O), In at 2.18 Å (5 O), In at 2.21 Å (5 O), In at 2.23 Å (5 O)", "moved_from_there_Å": 0.25, "in_the_perfect_film_in_r²SCAN": {"C_Q_MHz": -2.14, "η": 0.38}, "C_Q_MHz": {"r²SCAN": 1.57, "LAK": 1.41, "HSE06": 1.7}, "η": {"r²SCAN": 0.22, "LAK": 0.16, "HSE06": 0.28}}, {"nucleus": "⁶⁷Zn of atom 61", "is": "the nearest metal to an H on metal", "neighbours": "O at 1.95, 1.98, 2.16 and 2.28 Å; H at 1.77 Å; nearest metal In at 3.10 Å", "from_the_defect_Å": 1.77, "in_the_perfect_film": "O at 1.93, 1.97, 2.11, 2.21 and 2.37 Å; nearest metal In at 2.97 Å", "moved_from_there_Å": 0.2, "in_the_perfect_film_in_r²SCAN": {"C_Q_MHz": 30.7, "η": 0.88}, "C_Q_MHz": {"r²SCAN": -25.4, "LAK": -25.8, "HSE06": -26.3}, "η": {"r²SCAN": 0.56, "LAK": 0.54, "HSE06": 0.51}}], "other_atoms_within_4_Å": {"columns": "the atom (and its neighbours), its distance from the defect in Å, C_Q in MHz in the perfect film in r²SCAN, the same here in r²SCAN, LAK and HSE06, and η here in r²SCAN", "rows": ["In 0 (5 O and 1 H, was 5 O) 1.85 -145 -293 -293 -307 0.24", "O 153 (In2Zn, was In2Zn2) 2.52 -1.85 4.48 4.32 4.66 0.97", "O 114 (InGaZn) 2.54 6.15 5.30 4.96 5.47 0.09", "In 17 (5 O) 2.70 -187 204 202 212 0.59", "O 169 (In2Ga2, was In2Ga) 2.73 4.12 -2.68 -2.63 2.75 0.95", "O 152 (In2GaZn) 2.79 2.48 1.48 1.42 1.56 0.53", "O 149 (Ga2Zn2) 2.93 3.90 3.95 3.85 4.07 0.45", "O 108 (InGa2) 3.17 5.50 5.52 5.11 5.76 0.50", "O 171 (In2GaZn) 3.22 2.51 -2.25 -2.17 2.38 0.94", "O 165 (In2Zn2, was In2GaZn2) 3.25 2.74 1.63 1.59 1.66 0.83", "Zn 63 (4 O) 3.28 -9.4 -9.5 -9.6 -9.6 0.82", "Zn 68 (4 O) 3.32 14.2 8.9 9.1 9.0 0.68", "Ga 49 (4 O) 3.44 -12.5 22.1 22.2 22.7 0.45", "Ga 58 (4 O) 3.49 18.7 15.4 15.3 15.8 0.63", "O 123 (InGa2) 3.49 5.07 5.55 5.17 5.77 0.26", "Ga 51 (5 O, was 6 O) 3.54 -25.1 -24.2 -24.5 -25.2 0.46", "O 170 (In2Ga) 3.61 4.82 5.34 4.98 5.60 0.39", "In 24 (5 O) 3.85 -170 238 235 250 0.64", "In 9 (6 O) 3.92 -287 -317 -316 -335 0.73"]}, "run_times": ["r²SCAN ground state, with core levels and field gradients, in VASP, 2 runs (174 to 175 atoms): 574 to 1,153 s each on 16 vCPUs (AMD EPYC, Intel Xeon).", "LAK ground state, with core levels and field gradients, in VASP (175 atoms): 1,254 s on 16 vCPUs (AMD EPYC).", "HSE06 ground state, with core levels and field gradients, in VASP (175 atoms): 4,673 s on 16 vCPUs (AMD EPYC)."]}